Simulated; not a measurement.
{"formula": "CaLa6Zn5", "space_group": "Cmmm", "property": "orbital make-up of the electronic states", "method": {"name": "r²SCAN, with Löwdin's projections of the states", "program": "our DFT code", "known_error": "In our tests on 61 crystals, our DFT code and VASP agreed within 0.05 eV on a centre and 1 point on a share nine times in ten, but another choice of orbitals often changes a share by 10 to 60% of itself, and typically moves a centre by 0.1 eV, or by 0.3 for an early metal's d and 0.7 for a metal's p."}, "notes": ["Our DFT code projects the states on free atoms' orbitals, made orthogonal by Löwdin's method, and our own script averages over energy, so counts and shares are approximate.", "A shell's centre is the mean energy of the middle 80% of its filled states, over all its element's atoms, and its marks are the means around their 10% and 90% points. Its count includes its share of the bonds, so a formally empty shell has one too.", "In our tests against measurement (in arXiv:1505.05245 and arXiv:2007.11150), r²SCAN put the d states of Zn and Cd 1.6 to 3.2 eV too high.", "Energies are from the Fermi level, and states are counted down to −12 eV, or −17 for La 5d and Zn 3d. A shell may have gaps between its marks, so its centre is a mean and needn't be a level. Weight in a distant band can pull a mark far out, and the centre too.", "Densities of states are of both spins, and are converged to about 5%, except beside narrow peaks and in dips. Those at the Fermi level are averaged over about 0.1 eV, so beside a steep edge they take in its tail.", "The rest of the states lies in shells that aren't named, such as most elements' outer s, or in no orbital, as between the atoms. Most metals' empty p shells aren't projected on, so their neighbours' counts and shares take in part of that weight.", "The empty d shell of Ca is projected on for the shares, and not for the counts.", "The d shells of Ca and La are wide enough to take in part of the neighbours' states, so their weight in the filled states and at the Fermi level can be too high.", "The f shell of La is empty in the free atom, so its count is mixed in from other states, and its weight in the filled states and at the Fermi level depends much on the projection."], "values": {"filled_shells": {"La 5d": {"electrons_per_atom": 2.7, "centre_eV": -1.36, "lower_mark_eV": -4.1, "upper_mark_eV": -0.2}, "La 4f": {"electrons_per_atom": 0.1, "centre_eV": -0.83, "lower_mark_eV": -3.5, "upper_mark_eV": -0.1}, "Zn 3d": {"electrons_per_atom": 9.9, "centre_eV": -7.06, "lower_mark_eV": -7.2, "upper_mark_eV": -6.9}}, "states_at_the_fermi_level_per_eV_per_atom": 0.85, "mean_states_per_eV_per_atom_in_ranges_from_the_fermi_level": {"−1.5 to 0 eV": 0.88, "−0.3 to 0 eV": 0.91, "0 to 0.3 eV": 0.83, "0 to 1.5 eV": 1.12}, "shares_at_the_fermi_level_percent": {"La 5d": 70, "La 4f": 7, "Ca 3d": 4, "Zn 3d": 1, "the rest": 18}, "states_at_the_fermi_level_per_eV_per_atom_of_its_element": {"Ca 3d": 0.44, "La 5d": 1.19, "La 4f": 0.12, "Zn 3d": 0.015}}, "structure": {"cell": {"a": 5.375, "b": 16.381, "c": 7.569}, "sites": [["Ca", "2a", 0, 0, 0], ["La", "4l", 0, 0.5, 0.2813], ["La", "8n", 0, 0.1769, 0.2586], ["Zn", "2d", 0, 0, 0.5], ["Zn", "4i", 0, 0.3519, 0], ["Zn", "4j", 0, 0.3348, 0.5]], "relaxed_in": "r²SCAN", "starting_structure": "a calculated one from the Alexandria database"}, "ground_state": {"method": "r²SCAN", "program": "our DFT code", "energy_above_hull_meV_per_atom": 45, "magnetic_order": "none"}, "notes_on_the_results": {"notes": ["Within 1.5 eV of the Fermi level the density of states, per eV and atom and averaged over about 0.1 eV, is highest (1.54) at the upper end of that range. Within 1.5 eV of the Fermi level it is lowest (0.56) at the lower end of that range."]}, "run_times": {"this_property": ["Our DFT code, r²SCAN single point with density of states, 2 runs (12 atoms, 245 k-points, 1,521-point k-mesh for the density of states): 47 to 51 s each on 16 vCPUs (AMD EPYC).", "Of these, the runs added for the analysis of the shells (methods run: r²SCAN) used 13 vCPU-minutes.", "Of these, the runs added for the analysis of the Fermi level (methods run: r²SCAN) used 14 vCPU-minutes.", "A calculation may also rest on runs that weren't added for it."]}}